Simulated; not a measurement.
{"formula": "Cs2Ce2Se5", "space_group": "Cmce", "property": "Bader charges", "method": {"name": "r²SCAN+rVV10, with Bader's analysis of the density", "program": "our DFT code", "known_error": "In our tests on over 100 crystals, our DFT code's and VASP's mean charges of an element differed by 0.01 e in the median, and by about 0.3 e at most, in perchlorates, where our DFT code's match a calculation with all the electrons."}, "notes": ["Sites are numbered by element in the order of the structure's list, and are given only where an element's atoms differ by 0.05 e or more.", "A Bader charge is not an oxidation state: in a salt it's usually smaller, and in an alloy it also counts how the atoms share the space.", "Our own script averages the atoms' charges, and gives any maximum of the density on a bond between two like atoms of a non-metal or metalloid to those atoms.", "The remaining notes are on the crystal's structure and ground state.", "r²SCAN leaves the 4f electron of trivalent Ce at the Fermi level, which can make an insulator a metal. A partly filled 4f shell has several states in r²SCAN, and a calculation can end in one that is up to 0.1 eV per atom above the lowest."], "caution": "The crystal's structure or ground state is in some doubt; see the notes after the results.", "structure": {"cell": {"a": 17.306, "b": 8.057, "c": 8.064}, "sites": [["Cs", "8d", 0.208, 0, 0], ["Ce", "8f", 0, 0.1643, 0.3361], ["Se", "4a", 0, 0, 0], ["Se", "16g", 0.1049, 0.1437, 0.6436]], "relaxed_in": "r²SCAN+rVV10", "starting_structure": "a calculated one from the Alexandria database"}, "values": {"mean_charges_e": {"Cs": 0.77, "Ce": 1.83, "Se": -1.04}, "charges_of_unlike_sites_e": {"Se1": -0.99, "Se2": -1.05}, "mean_basin_volumes_Å3": {"Cs": 37.9, "Ce": 19.3, "Se": 33.3}}, "ground_state": {"method": "r²SCAN+rVV10", "program": "our DFT code", "energy_above_hull_meV_per_atom": 45, "magnetic_order": "none"}, "notes_on_the_results": {"notes": ["The remaining notes are on the crystal's structure and ground state.", "At its size, the gap in r²SCAN+rVV10 is typically 20 to 40% too narrow, by our tests, and can be under half the real one.", "Its Ce comes out tetravalent, with no moment, which is doubtful in a compound without N, O, F or Cl: in our tests Ce was trivalent in all 30 such compounds that had a gap and a measured structure, though most of their formulas ask for that. So the real crystal, if it exists, may have moments on Ce, and then a narrower gap or none, whatever the method's usual error."]}, "run_times": {"this_property": ["Our DFT code, r²SCAN+rVV10 single point with Bader charges (18 atoms, 90 k-points): 57 s on 16 vCPUs (Intel Xeon)."]}}